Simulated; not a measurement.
{"formula": "Ni2Cu2Zn3", "space_group": "Cmmm", "property": "optical response and colour of a metal", "method": {"name": "r²SCAN", "program": "dft", "known_error": "In our tests on 21 metals, its reflectance near 633 nm missed the measured one by 4 percentage points in the median, but by 19 to 28 in copper, TiN and AuAl₂, and in an earlier test by 38 in VN."}, "notes": ["The spectrum is that of independent particles, without local fields or spin–orbit coupling. The free electrons' damping isn't calculated, but taken as 0.1 eV. The transitions between bands are smeared by 0.1 eV, and their lifetimes, which would smooth peaks and dips, are left out.", "A reflectance is a flat surface's at normal incidence, and the colour is that of its mirror reflection in daylight. They and ε are means over polarisations. The film is free-standing and has that mean ε, and the sunlight is AM1.5G. The sphere is far smaller than the wavelength, and a value for a range is a mean over photon energy.", "r²SCAN puts the filled d bands of Cu too high, so any transitions from them begin too low, in a true metal by some tenths of an eV.", "The lowest plasmon is taken as the first energy at which ε₁ rises through zero with an ε₂ under 2, or under 5 if that zero is sharp. The strongest peak of energy loss can lie far higher. Over 8 eV ε₁ often grazes zero, so the plasmon can be many eV wide, and another zero could have counted. Its energy hasn't been tested against measurement."], "structure": {"cell": {"a": 3.553, "b": 18.396, "c": 2.572}, "sites": [["Ni", "4i", 0, 0.0694, 0], ["Cu", "4i", 0, 0.2069, 0], ["Zn", "2c", 0.5, 0, 0.5], ["Zn", "4j", 0, 0.3582, 0.5]], "relaxed_in": "r²SCAN", "starting_structure": "a calculated one from the Alexandria database"}, "values": {"unscreened_plasma_energy_of_free_electrons_eV": 6.43, "least_unscreened_plasma_energy_over_polarisations_eV": 5.46, "polarisation_of_plasmon_and_onset": "along a", "lowest_plasmon_eV": 12.66, "interband_onset_eV": null, "reflectance_percent": {"450 nm": 52, "550 nm": 58, "633 nm": 65, "650 nm": 65}, "permittivity_at_633_nm": {"ε1": -9.4, "ε2": 16}, "interband_ε2": {"0.5 eV": 57, "0.75 eV": 27, "1 eV": 21, "1.25 eV": 19, "1.5 eV": 20, "2 eV": 15, "3 eV": 9.3, "5 eV": 8.2}, "plasmonic_quality_−ε1/ε2_at_633_nm": 0.59, "colour_CIELAB": {"L*": 81, "a*": 2, "b*": 7, "C*": 7}, "sunlight_absorbed_by_an_opaque_piece_percent": 33, "daylight_through_a_10_nm_film_percent": 30, "width_of_hyperbolic_range_eV": 0.0, "absorption_of_a_small_sphere_in_water_um2_per_um3": {"400 to 700 nm": 21, "700 to 1350 nm": 4.7}, "mean_interband_ε2_from_800_to_2500_nm": 25}, "ground_state": {"method": "r²SCAN", "program": "dft", "energy_above_hull_meV_per_atom": 72, "magnetic_order": "none"}, "notes_on_the_results": {"notes": ["The free electrons' plasma energy is 6.43 eV (7.6 along a, 5.5 along b and 6.0 along c). The plasmon is given for light polarised along a, where the crystal conducts best. With the transitions between bands, the lowest plasmon lies at 12.66 eV, where that polarisation's ε₁ rises through zero and ε₂, with the free electrons' part, is 1.5.", "For light polarised along a, the ε₂ of the transitions between bands is already over 1 at 0.3 eV, the lowest energy that is looked at, so no onset is given. A clear window, in which it stays under 1 just above the plasmon, is looked for only where the plasmon lies under 5 eV.", "At 633 nm, by axis, ε is −13 + 13i along a, −7.8 + 21i along b and −7.4 + 14i along c. Depending on the polarisation, it reflects 71% along a, 62% along b and 61% along c, a contrast of 10 points.", "The absorption of a small sphere of it in water has no strong, clear peak between 0.5 and 5 eV, but rises to 66 μm² per μm³ by 5 eV. The sphere's plasmon needs ε₁ near −3.5 and a small ε₂.", "From 3.19 eV to 4.24 eV, ε₁ is negative for one polarisation and positive for another. But to count as hyperbolic it has to be larger in size than ε₂ in both, and no such range is 0.05 eV wide. Within that stretch it comes nearest at 3.52 eV, where ε is −2.4 + 9.6i along a, −1.2 + 10i along b and 2.5 + 10i along c."]}, "run_times": {"this_property": ["r²SCAN single point with independent-particle optics (7 atoms, 720 k-points, 360-point k-mesh for the optics, 96 bands, k·p interpolation between the k-points): 82 s on 4 vCPUs (AMD EPYC)."]}}